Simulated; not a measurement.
{"formula": "Mn2VO4(OH)", "space_group": "Pnma", "property": "refractive index and optical absorption", "method": {"name": "r²SCAN+U by independent particles, moved to HSE06's gap, without excitons, local fields, phonons or spin–orbit coupling", "program": "dft", "known_error": "We have no test on magnets, and in our tests on 54 other crystals with direct gaps over 1.2 eV, it missed the refractive index measured below the gap by 3% on average."}, "notes": ["In a magnet one shift for all transitions is crude, and those within an ion's own shell, which colour many such crystals, are missing. Its magnetic order, with its orbitals, has less symmetry than the given structure, and so adds to any difference between polarisations. Domains, or warmth, would average that part out.", "The onsets share the error of HSE06's gap. In our tests on 44 magnetic insulators of 3d metals, HSE06 missed the measured gap, mostly an edge of absorption, by 0.7 eV on average, and was usually too wide.", "The remaining notes are on the crystal's structure and ground state.", "In our tests on oxides of divalent Mn or Ni, the gap in r²SCAN with a U was mostly too narrow, by up to 1.8 eV.", "r²SCAN+U can choose the wrong magnetic order, or give one to a crystal that really has none."], "caution": "The crystal's structure or ground state is in some doubt; see the notes after the results.", "structure": {"cell": {"a": 14.906, "b": 6.094, "c": 9.159}, "sites": [["Mn", "4c", 0.0716, 0.25, 0.0806], ["Mn", "4c", 0.2872, 0.25, 0.1574], ["Mn", "8d", 0.1381, 0.5031, 0.3743], ["V", "4c", 0.0753, 0.25, 0.6861], ["V", "4c", 0.335, 0.25, 0.5257], ["O", "4c", 0.0535, 0.25, 0.3083], ["O", "4c", 0.0994, 0.25, 0.8665], ["O", "4c", 0.253, 0.25, 0.3852], ["O", "4c", 0.2744, 0.25, 0.9259], ["O", "4c", 0.4351, 0.25, 0.4464], ["O", "4c", 0.4615, 0.25, 0.8434], ["O", "8d", 0.1213, 0.0159, 0.609], ["O", "8d", 0.1712, 0.512, 0.1332], ["H", "4c", 0.2124, 0.25, 0.8907], ["H", "4c", 0.4924, 0.25, 0.1564]], "relaxed_in": "r²SCAN+U (U = 1.7 eV on Mn and 1 eV on V)", "starting_structure": "a measured one from the Crystallography Open Database"}, "values": {"refractive_index_at_long_wavelengths": 2.08, "electronic_permittivity": 4.33, "refractive_index_at_589_nm": 2.19, "refractive_index_at_589_nm_by_polarisation": {"along a": 2.21, "along b": 2.16, "along c": 2.21}, "birefringence_at_long_wavelengths": 0.05, "birefringence_at_589_nm": 0.056, "abbe_number": 10, "onset_of_direct_absorption_at_1_per_μm_eV": 2.88, "onset_above_band_gap_eV": 0.08, "onset_of_direct_absorption_at_10_per_μm_eV": 3.07, "direct_absorption_at_589_nm_per_μm": 0, "efficiency_of_an_ideal_solar_cell_0.5_μm_thick_by_direct_absorption_percent": 6.0}, "ground_state": {"method": "r²SCAN+U", "program": "dft", "energy_above_hull_meV_per_atom": 2, "magnetic_order": "ferrimagnetic"}, "notes_on_the_results": {"notes": ["Every transition is moved up by 1.00 eV, which makes the least direct gap 2.84 eV, as in HSE06. The band gap in HSE06 is 2.80 eV, and without phonons nothing is absorbed between the two.", "The transition across r²SCAN+U's least direct gap, at Γ, is weak: its Kane energy 2|p|²/m is 0.01 eV, as a mean over polarisations (0.04 along a, 0.00 along b and 0.00 along c). The first transition at that point whose mean Kane energy is 1 eV or more lies 1.29 eV higher.", "The polarisations' onsets lie close together: their spread, from where one reaches 1 per μm to where all do, is 0.01 eV.", "Up to 10 eV, the mean ε₂, smoothed by 0.1 eV, has 5 peaks, of which the lowest in energy and the most prominent are 2.5 at 3.7 eV, 4.6 at 5.4 eV, 3.9 at 6.8 eV and 4.2 at 9.4 eV.", "Sunlight (AM1.5G) offers 3.1 mA/cm² above the band gap of 2.80 eV, of which a film 500 nm thick on a mirror, with no reflection at its front, absorbs 2.6. With only the radiative loss of a perfect absorber with that gap, a film's efficiency would be 6.0%.", "The remaining notes are on the crystal's structure and ground state.", "In its magnetic order, a distortion shifts atoms by up to 0.01 Å, which is averaged out in the structure that is given."]}, "run_times": {"this_property": ["HSE06 single point with band energies (72 atoms, 6 k-points, bands at 8 k-points, spin-polarised): 2.5 min on 32 vCPUs (AMD EPYC).", "r²SCAN+U single point with independent-particle optics (72 atoms, 48 k-points, 24-point k-mesh for the optics, 606 bands, k·p interpolation between the k-points, spin-polarised): 6.3 min on 16 vCPUs (AMD EPYC).", "r²SCAN+U single point with independent-particle optics (72 atoms, 48 k-points, 1 k-point for the optics, 216 empty bands, spin-polarised): 6.9 min on 16 vCPUs (AMD EPYC).", "Together these used 4.9 vCPU-hours."]}}